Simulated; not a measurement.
{"material": "amorphous Hf₆₃Y₃₇ oxide", "family": "amorphous high-κ oxides", "design": {"base": "Hf", "second": "Y", "second_percent": 37, "third": null, "third_percent": 0, "fourth": null, "fourth_percent": 0, "nitrogen": 0}, "nominal_atomic_percent": {"Hf": 22.38, "O": 64.48, "Y": 13.14}, "method": "One cell of this glass, which learned potentials quenched from the melt and DFT then relaxed. One cell's values scatter about the glass's. Springs kept the hot anions from pairing. So fast a quench leaves more disorder than a real glass has, and the composition may really crystallise or unmix. VASP then calculated the cells in r²SCAN+rVV10 at one k-point, without spin. A cell counts as relaxed if no force is over 0.15 eV/Å. A learned potential proposes how the ions follow a strain or a field, and directions in which it slides are pinned. That can leave one cell's modulus a fifth too high. The moduli are Voigt's averages, an upper bound. Neighbours are counted within 1.32 times the cation's usual distance to its three nearest anions, and their means are over the cations. The mean bond length averages each kind of bond's median. The formation energy is from the elements' crystals and molecules, whose runs had their own cutoff and k-meshes, with no correction. The electrons' responses are plain r²SCAN's. The spectrum is of independent electrons on a finer mesh, with the empty bands raised by HSE06's shift. Tauc's line is fitted where α is 30,000 to 200,000 per cm, and no gap is given where it ends well below the cells' lowest transitions. The index is at 633 nm, from ε∞ in a finite field, with that spectrum's dispersion.", "check_against_measurements": {"summary": "Against measurements on dense films and bulk glasses of oxides and oxynitrides, this method's mean error, and its root-mean-square error in a change, were: density 1% low and 5% (45 cases); Young's modulus 18% low and 21% (29 cases); index 1% high and 3% (34 cases); dielectric constant κ 3% low and 37% (76 cases); Tauc gap 13% low and 23% (31 cases, and 1 with no value). Over amorphous materials of all sorts, they were 1% high and 2% for 50 bond lengths, and 1% high and 13% for 53 coordination numbers. No formation energy or thermal conductivity was compared.", "properties": {"density": {"bar": "met", "least_change_taken_as_resolved": "12%"}, "Young's modulus": {"bar": "missed, with an error in a change of 21% (23% among films), against a bar of 11% and 64% for predicting no change", "least_change_taken_as_resolved": "26%"}, "refractive index": {"bar": "missed, with an error in a change of 4.1% among films, against a bar of 3.5% and 19% for predicting no change", "least_change_taken_as_resolved": "7%"}, "dielectric constant κ": {"bar": "missed, with an error in a change of 37% (45% among films), against a bar of 15% and 90% for predicting no change", "least_change_taken_as_resolved": "57%"}, "Tauc gap": {"bar": "missed, with an error in a change of 23%, against a bar of 9% and 39% for predicting no change", "least_change_taken_as_resolved": "26%"}, "mean bond length": {"bar": "missed, with an error in a change of 2.7% among films, against a bar of 2% and 22% for predicting no change", "least_change_taken_as_resolved": "4%"}, "mean coordination number": {"bar": "missed, with an error in a change of 13% (15% among films), against a bar of 10% and 69% for predicting no change", "least_change_taken_as_resolved": "17%"}}}, "atoms_in_the_cell": {"Hf": 22, "O": 62, "Y": 12}, "density_g_per_cm3": 8.448, "youngs_modulus_gpa": 186.357, "mean_coordination": 6.912, "mean_bond_length_angstrom": 2.202, "formation_energy_ev_per_atom": -3.856, "static_dielectric_constant": 23.418, "refractive_index": 2.093, "tauc_gap_ev": 5.496, "bulk_modulus_gpa": 163.359, "shear_modulus_gpa": 71.136, "electronic_dielectric_constant": 4.259, "hse06_gap_between_levels_at_gamma_ev": 5.49, "failures": [], "structure_from_the_learned_potential": {"cubic_cell_side_angstrom": 10.583, "positions_angstrom": {"Hf": [[5.465, 2.392, 4.998], [7.923, 4.619, 6.486], [0.384, 6.462, 7.983], [2.522, 1.018, 4.922], [7.63, 9.009, 1.559], [9.585, 3.87, 9.249], [9.513, 2.048, 1.369], [10.406, 9.967, 6.166], [9.669, 7.003, 0.781], [5.629, 3.796, 8.484], [2.258, 9.163, 8.446], [7.743, 10.546, 4.341], [0.608, 4.632, 2.673], [7.582, 4.572, 3.08], [10.119, 2.607, 5.139], [2.693, 1.742, 1.2], [5.75, 6.588, 5.113], [2.322, 7.629, 0.844], [5.701, 6.547, 0.526], [6.028, 1.841, 1.12], [4.903, 9.983, 6.67], [5.252, 9.762, 9.957]], "O": [[3.4, 8.748, 10.135], [1.794, 10.49, 6.655], [6.443, 10.111, 8.256], [6.04, 5.125, 1.922], [5.9, 7.746, 9.279], [6.015, 8.167, 6.369], [4.125, 1.397, 6.3], [2.639, 2.553, 9.973], [3.794, 9.859, 4.877], [4.65, 7.351, 3.694], [8.786, 0.275, 2.509], [9.095, 6.354, 6.905], [3.668, 3.949, 7.781], [8.67, 8.664, 10.272], [2.632, 0.622, 2.939], [10.217, 3.782, 0.597], [0.489, 0.673, 4.536], [3.686, 6.146, 1.081], [9.617, 6.029, 9.575], [8.996, 0.976, 5.757], [9.144, 1.821, 9.778], [0.369, 8.517, 7.885], [9.106, 10.16, 7.857], [0.063, 4.583, 4.782], [0.638, 8.633, 4.742], [3.476, 8.413, 7.026], [6.72, 9.159, 3.371], [7.604, 6.956, 1.114], [6.423, 0.511, 5.762], [6.45, 2.957, 6.762], [0.965, 6.073, 1.102], [4.348, 0.431, 0.837], [6.007, 1.269, 3.327], [8.719, 8.99, 5.342], [3.925, 6.03, 5.832], [3.977, 10.529, 8.446], [2.138, 5.596, 3.686], [6.195, 5.568, 7.064], [3.514, 2.911, 4.417], [2.198, 6.782, 9.055], [2.121, 3.645, 1.753], [9.442, 8.275, 2.478], [10.308, 2.781, 3.06], [6.881, 0.038, 0.499], [7.666, 2.931, 1.747], [7.682, 4.257, 8.698], [0.593, 0.882, 1.112], [7.679, 6.008, 4.676], [5.53, 8.517, 1.12], [9.348, 5.592, 2.572], [5.948, 2.239, 9.662], [5.741, 4.36, 4.328], [4.932, 5.256, 9.687], [0.83, 4.444, 8.483], [8.132, 3.384, 4.708], [0.569, 8.575, 0.425], [4.429, 2.868, 1.578], [1.458, 0.247, 9.16], [1.257, 6.441, 6.227], [2.448, 8.554, 2.565], [9.349, 3.23, 7.119], [1.41, 2.491, 6.108]], "Y": [[2.255, 4.52, 5.816], [4.374, 6.625, 7.935], [0.52, 9.841, 2.729], [7.784, 1.319, 7.756], [10.131, 10.271, 9.816], [2.585, 1.773, 7.993], [4.525, 9.64, 2.827], [7.739, 8.268, 8.004], [4.006, 4.661, 2.82], [2.675, 7.671, 4.83], [2.464, 4.667, 10.137], [9.698, 6.993, 4.654]]}}, "structure_relaxed_by_dft": {"cubic_cell_side_angstrom": 10.557, "positions_angstrom": {"Hf": [[5.463, 2.392, 4.985], [7.906, 4.607, 6.461], [0.379, 6.455, 7.968], [2.521, 1.022, 4.908], [7.613, 8.976, 1.563], [9.562, 3.864, 9.219], [9.493, 2.04, 1.358], [10.383, 9.94, 6.151], [9.641, 6.974, 0.777], [5.612, 3.784, 8.459], [2.248, 9.143, 8.434], [7.724, 10.519, 4.336], [0.6, 4.615, 2.656], [7.563, 4.558, 3.066], [10.09, 2.596, 5.123], [2.689, 1.733, 1.196], [5.746, 6.569, 5.084], [2.31, 7.608, 0.838], [5.678, 6.532, 0.529], [6.02, 1.837, 1.112], [4.887, 9.964, 6.661], [5.242, 9.735, 9.931]], "O": [[3.405, 8.718, 10.112], [1.786, 10.477, 6.655], [6.423, 10.087, 8.236], [6.021, 5.104, 1.913], [5.887, 7.728, 9.254], [5.986, 8.14, 6.352], [4.119, 1.394, 6.29], [2.659, 2.547, 9.946], [3.781, 9.841, 4.867], [4.646, 7.326, 3.658], [8.773, 0.265, 2.504], [9.073, 6.337, 6.893], [3.654, 3.959, 7.749], [8.636, 8.63, 10.247], [2.632, 0.627, 2.933], [10.203, 3.777, 0.598], [0.488, 0.672, 4.522], [3.675, 6.129, 1.077], [9.587, 6.005, 9.541], [8.975, 0.97, 5.745], [9.113, 1.82, 9.764], [0.354, 8.506, 7.858], [9.077, 10.142, 7.839], [0.024, 4.582, 4.78], [0.644, 8.622, 4.728], [3.458, 8.398, 7.007], [6.71, 9.119, 3.38], [7.585, 6.923, 1.116], [6.415, 0.519, 5.762], [6.433, 2.956, 6.743], [0.962, 6.05, 1.099], [4.339, 0.429, 0.839], [5.998, 1.251, 3.321], [8.699, 8.958, 5.341], [3.922, 6.018, 5.804], [3.956, 10.503, 8.432], [2.109, 5.596, 3.679], [6.186, 5.553, 7.04], [3.511, 2.91, 4.414], [2.179, 6.78, 9.044], [2.117, 3.633, 1.748], [9.428, 8.242, 2.468], [10.286, 2.765, 3.055], [6.867, 0.036, 0.51], [7.651, 2.92, 1.748], [7.654, 4.245, 8.683], [0.601, 0.885, 1.113], [7.68, 5.983, 4.664], [5.526, 8.497, 1.121], [9.319, 5.571, 2.549], [5.942, 2.216, 9.626], [5.734, 4.361, 4.32], [4.917, 5.241, 9.663], [0.832, 4.432, 8.442], [8.086, 3.345, 4.689], [0.565, 8.549, 0.41], [4.423, 2.861, 1.578], [1.446, 0.255, 9.158], [1.245, 6.443, 6.207], [2.446, 8.544, 2.552], [9.316, 3.219, 7.106], [1.397, 2.491, 6.085]], "Y": [[2.244, 4.52, 5.822], [4.371, 6.613, 7.908], [0.519, 9.814, 2.72], [7.753, 1.319, 7.745], [10.089, 10.243, 9.796], [2.566, 1.775, 7.972], [4.515, 9.626, 2.816], [7.73, 8.243, 7.967], [3.986, 4.651, 2.82], [2.673, 7.655, 4.809], [2.464, 4.655, 10.113], [9.71, 6.951, 4.657]]}}, "run_times": ["melt and quench on the learned potential PET-MAD-S 1.6 (with VASP's single points, to correct its pressure), 6 runs (96 to 104 atoms): 3,754 to 8,834 s each on 4 vCPUs (AMD EPYC, Intel Xeon).", "r²SCAN+rVV10 relaxation in VASP, 6 runs (96 to 104 atoms): 282 to 2,022 s each on 16 vCPUs (AMD EPYC, Intel Xeon).", "r²SCAN response to a field in VASP, 4 runs (96 to 104 atoms): 823 to 2,108 s each on 16 vCPUs (AMD EPYC, Intel Xeon).", "r²SCAN+rVV10 force constants in VASP, 4 runs (96 to 104 atoms): 548 to 1,080 s each on 16 vCPUs (AMD EPYC, Intel Xeon).", "r²SCAN+rVV10 elastic constants in VASP, 6 runs (96 to 104 atoms): 655 to 1,992 s each on 16 vCPUs (AMD EPYC, Intel Xeon).", "HSE06 levels in VASP, 4 runs (96 to 104 atoms): 265 to 337 s each on 16 vCPUs (AMD EPYC, Intel Xeon).", "r²SCAN optical spectrum in VASP, 4 runs (96 to 104 atoms): 811 to 2,467 s each on 16 vCPUs (AMD EPYC)."]}